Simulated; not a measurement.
{"formula": "AlNbO4", "space_group": "Pbcn", "property": "refractive index and optical absorption", "method": {"name": "r²SCAN by independent particles, moved to HSE06's gap, without excitons, local fields, phonons or spin–orbit coupling", "program": "dft", "known_error": "In our tests on 54 crystals with direct gaps over 1.2 eV, it missed the refractive index measured below the gap by 3% on average, while Abbe numbers were about a quarter too high, and absorption near the edge was often only half the measured."}, "notes": ["The onsets share the error of HSE06's gap. In our tests on 35 oxides of early transition metals to which it gave over 4 eV, HSE06's gap was always wider than the measured one, mostly an edge of absorption, by 1.0 eV on average.", "The remaining notes are on the crystal's structure and ground state.", "In a wide-gap oxide of Ti, V, Nb, Ta, Mo or W, the gap in r²SCAN is typically 0 to 15% below the measured edge of absorption, by our tests."], "values": {"refractive_index_at_long_wavelengths": 2.18, "electronic_permittivity": 4.77, "refractive_index_at_589_nm": 2.25, "refractive_index_at_589_nm_by_polarisation": {"along a": 2.33, "along b": 2.19, "along c": 2.24}, "birefringence_at_long_wavelengths": 0.11, "birefringence_at_589_nm": 0.137, "abbe_number": 24, "onset_of_direct_absorption_at_1_per_μm_eV": 4.47, "onset_above_band_gap_eV": 0.22, "onset_of_direct_absorption_at_10_per_μm_eV": 4.63, "direct_absorption_at_589_nm_per_μm": 0, "efficiency_of_an_ideal_solar_cell_0.5_μm_thick_by_direct_absorption_percent": 0.0}, "structure": {"cell": {"a": 4.478, "b": 11.299, "c": 4.759}, "sites": [["Al", "4c", 0, 0.0662, 0.25], ["Nb", "4c", 0, 0.3331, 0.25], ["O", "8d", 0.2266, 0.1869, 0.0806], ["O", "8d", 0.2324, 0.0572, 0.5773]], "relaxed_in": "r²SCAN", "starting_structure": "a guess, made by putting other elements into another crystal's structure, and relaxing or resizing it with learned potentials"}, "ground_state": {"method": "r²SCAN", "program": "dft", "energy_above_hull_meV_per_atom": 17, "magnetic_order": "none"}, "notes_on_the_results": {"notes": ["Every transition is moved up by 1.03 eV, which makes the least direct gap 4.34 eV, as in HSE06. The band gap in HSE06 is 4.25 eV, and without phonons nothing is absorbed between the two.", "The transition across r²SCAN's least direct gap, at Γ, is forbidden or nearly so: its Kane energy 2|p|²/m is under 0.01 eV. The first transition at that point whose mean Kane energy is 1 eV or more lies 0.42 eV higher.", "Some polarisation reaches 1 per μm at 4.45 eV, and at 4.61 eV all of them do, a spread of 0.16 eV. By axis, it is first reached at 4.45 eV along a, 4.61 eV along b and 4.49 eV along c.", "Up to 11 eV, the mean ε₂, smoothed, has peaks of 8.9 at 6.1 eV and 6.2 at 10.2 eV.", "The remaining notes are on the crystal's structure and ground state.", "The crystal lies 17 meV per atom above another structure of this formula, one from the Materials Project in space group C2/m."]}, "run_times": {"this_property": ["HSE06 single point with band energies (24 atoms, 30 k-points, bands at 6 k-points): 22 s on 16 vCPUs (AMD EPYC).", "r²SCAN single point with independent-particle optics, 2 runs (24 atoms, 80 k-points): 18 s (1 k-point for the optics, 55 empty bands) and 7.2 min (79 empty bands) on 4 vCPUs (AMD EPYC).", "Together these used 36 vCPU-minutes."]}}